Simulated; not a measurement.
{"material": "Al", "structure_type": "fcc", "space_group": "Fm-3m (225)", "method": "Plane-wave PAW DFT, on a perfect, fully ordered crystal. r²SCAN, PBEsol and RPBE each relaxed it at 0 K within its space group, and searched its primitive cell for a lower electronic or magnetic state. Each keeps its own lattice. The main method is r²SCAN, whose lattice and moments any further method takes, with no such search. Spin–orbit coupling is left out unless it's named. Each film or square line is a flawless single crystal at 295 K, with the bulk's bands, and with walls that are assumed to scatter every electron diffusely. Grain boundaries, liners, surface states and confinement are left out, so the narrowest widths only show that model's limit. It's solved in the relaxation-time approximation, in which each state takes the transport time of the nearest patch of the Fermi surface in the bulk's full Boltzmann solution for scattering by phonons. A mean is over 192 evenly spread orientations, as for long grains in series.", "lab_check": "This model passed its lab check on elemental metals' films. With diffuse faces the main method differed from 16 measured rises in resistivity of thin single-crystal films, of 6 elemental metals and nearly all from one laboratory, by 39% on average (12 too low), where our limit for passing is 50%, and gave about half of the one magnet's. It differed from 12 less certain values by a factor of 1.5 on average. An earlier study of this model missed a stricter limit on more films. Lines are unchecked. No compound has a firm check.", "conventional_cell_by_method": {"r²SCAN": {"a_A": 3.9947}, "PBEsol": {"a_A": 4.0147}, "RPBE": {"a_A": 4.0656}}, "primitive_cell_in_r²SCAN": {"vectors_A": [[0.0, 1.9973, 1.9973], [1.9973, 0.0, 1.9973], [1.9973, 1.9973, 0.0]], "fractional_sites": [["Al", 0.0, 0.0, 0.0]]}, "largest_difference_from_a_fuller_solution_on_the_Cartesian_axes_at_5_to_20_nm_percent": {"r²SCAN": 2.4, "PBEsol": 2.0, "RPBE": 2.1}, "widths_nm": [2, 3, 4, 5, 7, 10, 15, 20, 30, 50], "mean_resistivity_uohm_cm": {"r²SCAN": {"bulk": 2.15, "film": [12.4, 9.4, 7.81, 6.81, 5.61, 4.65, 3.86, 3.44, 3.01, 2.65], "line": [27.4, 19.1, 15.0, 12.5, 9.55, 7.35, 5.61, 4.74, 3.85, 3.14]}, "PBEsol": {"bulk": 2.34, "film": [12.1, 9.23, 7.72, 6.77, 5.62, 4.71, 3.95, 3.55, 3.14, 2.8], "line": [26.2, 18.4, 14.4, 12.1, 9.31, 7.23, 5.59, 4.75, 3.92, 3.25]}, "RPBE": {"bulk": 2.54, "film": [12.4, 9.54, 8.0, 7.03, 5.86, 4.93, 4.16, 3.75, 3.34, 3.0], "line": [26.6, 18.7, 14.8, 12.3, 9.57, 7.46, 5.8, 4.96, 4.12, 3.45]}}, "least_and_most_of_the_orientations_tried_in_r²SCAN_uohm_cm": {"film": {"5 nm": [5.09, 8.84], "10 nm": [3.74, 5.52], "20 nm": [2.98, 3.81]}, "line": {"5 nm": [9.93, 14.3], "10 nm": [6.11, 8.21], "20 nm": [4.15, 5.13]}}, "by_top_face_in_r²SCAN_uohm_cm": {"(001), with the current along [110]": {"film": {"5 nm": 7.88, "10 nm": 5.29, "20 nm": 3.79}, "line": {"5 nm": 13.1, "10 nm": 7.59, "20 nm": 4.8}}, "(001), with the current at right angles to [110]": {"film": {"5 nm": 7.88, "10 nm": 5.29, "20 nm": 3.79}, "line": {"5 nm": 13.1, "10 nm": 7.58, "20 nm": 4.8}}, "(110), with the current along [1-10]": {"film": {"5 nm": 5.09, "10 nm": 3.74, "20 nm": 2.98}, "line": {"5 nm": 13.1, "10 nm": 7.59, "20 nm": 4.8}}, "(110), with the current at right angles to [1-10]": {"film": {"5 nm": 6.35, "10 nm": 4.5, "20 nm": 3.43}, "line": {"5 nm": 12.4, "10 nm": 7.6, "20 nm": 5.0}}, "(111), with the current along [10-1]": {"film": {"5 nm": 6.97, "10 nm": 4.66, "20 nm": 3.41}, "line": {"5 nm": 13.2, "10 nm": 7.68, "20 nm": 4.87}}, "(111), with the current at right angles to [10-1]": {"film": {"5 nm": 6.97, "10 nm": 4.66, "20 nm": 3.41}, "line": {"5 nm": 12.2, "10 nm": 7.17, "20 nm": 4.63}}}, "mean_resistivity_of_a_10_nm_line": {"range_across_methods_as_percent_of_their_mean": 3.2, "over_copper's_in_the_same_functional": {"r²SCAN": 0.905, "PBEsol": 0.901, "RPBE": 0.86}}, "mean_resistivity_of_a_5_nm_line": {"range_across_methods_as_percent_of_their_mean": 3.2, "over_copper's_in_the_same_functional": {"r²SCAN": 0.858, "PBEsol": 0.84, "RPBE": 0.8}}, "run_times": ["r²SCAN relaxation of the crystal, with a search for lower electronic states, in the DFT code (1 atoms): 12 s on 16 vCPUs (AMD EPYC).", "PBEsol relaxation of the crystal, with a search for lower electronic states, in the DFT code (1 atoms): 6 s on 32 vCPUs (AMD EPYC).", "RPBE relaxation of the crystal, with a search for lower electronic states, in the DFT code (1 atoms): 7 s on 32 vCPUs (AMD EPYC).", "r²SCAN phonons and phonon-limited resistivity, in the DFT code (1 atoms): 74 s on 32 vCPUs (AMD EPYC).", "PBEsol phonons and phonon-limited resistivity, in the DFT code (1 atoms): 48 s on 32 vCPUs (AMD EPYC).", "RPBE phonons and phonon-limited resistivity, in the DFT code (1 atoms): 60 s on 32 vCPUs (AMD EPYC)."]}